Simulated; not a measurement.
{"formula": "Rb2KMg2Cl7", "space_group": "I4/mmm", "property": "effective masses", "method": {"name": "r²SCAN+rVV10 without spin–orbit coupling or phonons, as the bare bands' conductivity masses, averaged over each edge's carriers at 300 K", "program": "The DFT code and BoltzTraP2 26.3.1", "known_error": "We have no test on bands as narrow as its holes', whose masses depend strongly on the functional, and whose real carriers often hop as small polarons, while in our tests the electrons' masses of 12 semiconductors were 8% off HSE06's."}, "notes": ["A carrier's mass is the harmonic mean over directions.", "The distance to the next band is the least at one k-point, among the states within 0.1 eV of the edge.", "Coordinates of k are in the reciprocal axes of the conventional cell.", "The remaining notes are on the crystal's structure and ground state.", "The gap of a halide in r²SCAN+rVV10 is typically 25 to 35% too narrow, by our tests."], "values": {"electron_mass_mₑ": 0.43, "electron_masses_by_direction_mₑ": {"in the ab plane": 0.4, "along c": 0.52}, "electron_density_of_states_mass_mₑ": 0.43, "effective_density_of_conduction_states_at_300_K_per_cm3": 7e+18, "conduction_bottom_at": "Γ", "distance_to_the_next_conduction_band_eV": 0.45, "hole_mass_mₑ": 5.4, "hole_masses_by_direction_mₑ": {"in the ab plane": 4.0, "along c": 17}, "hole_density_of_states_mass_mₑ": 11, "effective_density_of_valence_states_at_300_K_per_cm3": 8.9e+20, "valence_top_at": "zone-boundary point k = (0.5, 0.5, 0)", "distance_to_the_next_valence_band_eV": 0.0}, "structure": {"cell": {"a": 4.947, "c": 25.855}, "sites": [["Rb", "4e", 0, 0, 0.1821], ["K", "2a", 0, 0, 0], ["Mg", "4e", 0, 0, 0.403], ["Cl", "2b", 0, 0, 0.5], ["Cl", "4e", 0, 0, 0.3075], ["Cl", "8g", 0, 0.5, 0.0931]], "relaxed_in": "r²SCAN+rVV10", "starting_structure": "a calculated one from the Alexandria database"}, "ground_state": {"method": "r²SCAN+rVV10", "program": "dft", "energy_above_hull_meV_per_atom": 10, "magnetic_order": "none"}, "run_times": {"this_property": ["r²SCAN+rVV10 single point with band energies, 3 runs (12 atoms, 49 k-points): from 5 s (bands at 3 k-points) to 10 s (bands at 30 k-points) on 4 vCPUs, summing to 22 s.", "r²SCAN+rVV10 single point with band energies, 4 runs (12 atoms, 49 k-points): from 10 s (bands at 161 k-points) to 32 s (bands at 320 k-points) on 16 vCPUs (Intel Xeon), summing to 76 s.", "BoltzTraP2, band interpolation and Boltzmann transport (12 atoms, 8 bands, 335 irreducible k-points): 12 s on 4 vCPUs (AMD EPYC).", "Together these used 23 vCPU-minutes."]}}